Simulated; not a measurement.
{"formula": "Sc2VPd9", "space_group": "P4/mmm", "property": "Bader charges", "method": {"name": "r²SCAN, with Bader's analysis of the density", "program": "our DFT code", "known_error": "In our tests on over 100 crystals, our DFT code's and VASP's mean charges of an element differed by 0.01 e in the median, and by about 0.3 e at most, in perchlorates, where our DFT code's match a calculation with all the electrons."}, "notes": ["Sites are numbered by element in the order of the structure's list, and are given only where an element's atoms differ by 0.05 e or more.", "A Bader charge is not an oxidation state: in a salt it's usually smaller, and in an alloy it also counts how the atoms share the space.", "Our own script averages the atoms' charges, and gives any maximum of the density on a bond between two like atoms of a non-metal or metalloid to those atoms.", "Electrons between the atoms, as in an electride, count as an atom's unless the density has a maximum there.", "The remaining notes are on the crystal's structure and ground state.", "r²SCAN can give a metal moments that are too large, or that the real one lacks, and can choose the wrong order."], "values": {"mean_charges_e": {"Sc": 1.66, "V": 1.29, "Pd": -0.51}, "charges_of_unlike_sites_e": {"Pd1": -0.39, "Pd2": -0.56, "Pd3": -0.58, "Pd4": -0.49}, "mean_basin_volumes_Å3": {"Sc": 9.9, "V": 10.2, "Pd": 17.1}}, "structure": {"cell": {"a": 3.935, "c": 11.847}, "sites": [["Sc", "2g", 0, 0, 0.3335], ["V", "1a", 0, 0, 0], ["Pd", "1c", 0.5, 0.5, 0], ["Pd", "2e", 0, 0.5, 0.5], ["Pd", "2h", 0.5, 0.5, 0.3292], ["Pd", "4i", 0, 0.5, 0.1584]], "relaxed_in": "r²SCAN", "starting_structure": "a calculated one from the Alexandria database"}, "ground_state": {"method": "r²SCAN", "program": "our DFT code", "energy_above_hull_meV_per_atom": 0, "magnetic_order": "antiferromagnetic"}, "run_times": {"this_property": ["Our DFT code, r²SCAN single point with Bader charges (24 atoms, 243 k-points, spin-polarised): 83 s on 16 vCPUs (AMD EPYC)."]}}